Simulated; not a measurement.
{"formula": "ZnS", "space_group": "P6_3mc", "property": "lattice thermal conductivity", "of": {"temperature_K": 600}, "method": {"name": "the phonons' Boltzmann equation with three-phonon, four-phonon and isotope scattering, and wave-like tunnelling between branches, on forces from r²SCAN", "program": "The DFT code, phono3py 4.13 and FourPhonon 1.3, with our own scripts for the force constants", "known_error": "In our test of r²SCAN near 300 K on 7 crystals with such strongly damped phonons, it was typically a factor of 1.4 from the measured value, and mostly too low."}, "notes": ["The conductivity is a mean over directions, for the perfect lattice as it is at 0 K, whether or not that survives to this temperature.", "The force constants were fitted to the forces in 108 randomly displaced supercells, with Born charges found by perturbation theory with r²SCAN.", "The strongest bonds set the cubic forces' share, which says little of a loosely held atom.", "The carriers' medians are weighted by the heat that each mode carries, and that of the free path needn't be the product of the other two. These medians follow whichever modes still carry the heat, so more scattering can raise them.", "Branches are counted from the lowest at each wavevector.", "The phonons' mesh has 3,971 wavevectors, and a listed mode's share of the heat is that of all its equivalent wavevectors together. The modes nearest Γ also stand for the longer waves that the mesh misses, so their shares, and those of the lowest frequencies, depend on the mesh. The four-phonon rates are sampled at random, so the lifetime and share of a mode that is scattered mostly that way can be far off.", "Tunnelling between branches is in the conductivity, and is left out of the shares of the heat and of the medians.", "The grains' walls are taken to scatter every phonon.", "Wavevectors q are in the reciprocal axes of the conventional cell.", "The remaining notes are on the crystal's structure and ground state.", "The gap in r²SCAN is typically 20 to 30% too narrow, by our tests."], "caution": "Some of these results are doubtful; see the notes after them.", "values": {"conductivity_W_per_m_K": 15, "conductivity_by_axis_W_per_m_K": {"a": 14, "b": 14, "c": 15}, "isotopically_pure_conductivity_W_per_m_K": 15, "conductivity_in_100_nm_grains_W_per_m_K": 6.5, "frequency_below_which_heat_is_carried_in_100_nm_grains_cm-1": {"50%": 71, "90%": 138}, "percent_of_heat_by_the_lowest_three_branches_in_100_nm_grains": 70, "lattice_thermal_diffusivity_mm2_per_s": 7.1, "isochoric_heat_capacity_MJ_per_m3_K": 2.06, "heat_carriers": {"median_free_path_nm": 140, "median_speed_km_per_s": 2.7, "median_lifetime_ps": 44, "percent_of_heat_capacity_that_carries_half_the_heat": 0.87}, "frequency_below_which_heat_is_carried_cm-1": {"50%": 52, "90%": 111}, "percent_of_heat_by_frequency_cm-1": {"0 to 20": 9, "20 to 40": 29, "40 to 60": 21, "60 to 80": 22, "80 to 100": 8, "100 to 120": 3, "120 to 140": 4, "over 140": 4}, "percent_of_heat_by_branch": {"1": 29, "2": 30, "3": 24, "4": 4, "5": 11, "6": 1, "7 to 12": 0}, "modes_that_carry_the_most_heat": [{"branch": 3, "at": "q = (1/19, 0, 0)", "equivalent_wavevectors": 6, "frequency_cm-1": 29, "speed_km_per_s": 5.5, "lifetime_ps": 210, "percent_of_heat": 6.3}, {"branch": 3, "at": "q = (1/19, 0, 1/11)", "equivalent_wavevectors": 12, "frequency_cm-1": 39, "speed_km_per_s": 5.3, "lifetime_ps": 110, "percent_of_heat": 5.2}, {"branch": 2, "at": "q = (1/19, 0, 0)", "equivalent_wavevectors": 6, "frequency_cm-1": 15, "speed_km_per_s": 2.8, "lifetime_ps": 350, "percent_of_heat": 2.6}, {"branch": 1, "at": "q = (1/19, 0, 1/11)", "equivalent_wavevectors": 12, "frequency_cm-1": 20, "speed_km_per_s": 2.7, "lifetime_ps": 210, "percent_of_heat": 2.6}, {"branch": 2, "at": "q = (1/19, 0, 1/11)", "equivalent_wavevectors": 12, "frequency_cm-1": 23, "speed_km_per_s": 3.3, "lifetime_ps": 120, "percent_of_heat": 2.2}, {"branch": 2, "at": "q = (1/19, 1/19, 1/11)", "equivalent_wavevectors": 12, "frequency_cm-1": 30, "speed_km_per_s": 2.9, "lifetime_ps": 140, "percent_of_heat": 1.7}, {"branch": 3, "at": "q = (1/19, 0, 2/11)", "equivalent_wavevectors": 12, "frequency_cm-1": 62, "speed_km_per_s": 5.4, "lifetime_ps": 42, "percent_of_heat": 1.6}, {"branch": 1, "at": "q = (1/19, 0, 0)", "equivalent_wavevectors": 6, "frequency_cm-1": 15, "speed_km_per_s": 2.8, "lifetime_ps": 210, "percent_of_heat": 1.6}], "heat_capacity_weighted_anharmonic_linewidth_percent_of_frequency": 4.1, "cubic_forces_at_classical_thermal_displacements_percent_of_harmonic": 29, "four_phonon_percent_of_heat_carrying_phonons_scattering": 34, "tunnelling_percent_of_conductivity": 1}, "structure": {"cell": {"a": 3.806, "c": 6.245}, "sites": [["Zn", "2b", "1/3", "2/3", 0], ["S", "2b", "1/3", "2/3", 0.3743]], "relaxed_in": "r²SCAN", "starting_structure": "a measured one from the Crystallography Open Database"}, "ground_state": {"method": "r²SCAN", "program": "dft", "energy_above_hull_meV_per_atom": 0, "magnetic_order": "none"}, "notes_on_the_results": {"notes": ["The conductivity would be 63% higher without four-phonon scattering, and 1% lower in the relaxation-time approximation.", "Our own correction for the longest sound waves, which phono3py's mesh samples poorly, gives 11% of the conductivity.", "By the fitted force constants, the lowest optical mode at Γ is 72 cm⁻¹, moving the atoms mostly perpendicular to c, with 75% of its kinetic energy on Zn and 25% on S; and the lowest mode of the waves that double the cell, at A, is 57 cm⁻¹, moving the atoms mostly perpendicular to c, with 72% of its kinetic energy on Zn and 28% on S.", "At 600 K its phonons are strongly damped. Heat then also shifts their frequencies, which is left out, and can change the value by a third or more.", "A separate calculation of its harmonic spectrum, by frozen waves, found no imaginary mode at its own wavevectors."]}, "run_times": {"this_property": ["Drawing of randomly displaced supercells: 1 s on 4 vCPUs (AMD EPYC).", "r²SCAN single point, 98 runs: from 8 s (16 atoms, 3×3×3 k-mesh) to 22 s (28 atoms, 18 k-points) on 4 vCPUs (AMD EPYC), summing to 22 min.", "r²SCAN single point, 14 runs: from 6 s (32 atoms, 18 k-points) to 16 s (32 atoms, 36 k-points) on 16 vCPUs (AMD EPYC), summing to 2.4 min.", "r²SCAN DFPT permittivity and Born charges with their ground state (4 atoms, 245 k-points, further k-points of its own for the field's response): 11 s on 4 vCPUs (Intel Xeon 6975P-C).", "phono3py and FourPhonon, phonon Boltzmann transport with three-phonon scattering and randomly sampled four-phonon processes, after a fit of force constants to given forces (4 atoms, 3,971 three-phonon q-points): 3.9 min on 16 vCPUs (AMD EPYC).", "Together these used 3.1 vCPU-hours."]}}